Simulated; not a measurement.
{"formula": "ZnCo3O7", "space_group": "R-3", "property": "magnetic ordering temperature, exchange couplings and magnons", "method": {"name": "r²SCAN+U (U = 2.3 eV on Co) fit to collinear orders' energies, with a classical Monte Carlo", "program": "The DFT code and UppASD 6.0.2", "known_error": "On oxides and fluorides with a U it was mostly too low, and came within a quarter of the measured ordering temperature for 7 of 9 in our first test but only 1 of 11 in a second, where it gave 0.1 to 2 times the measured one, and it was far too high for a ferromagnetic iodide."}, "notes": ["These values belong to the calculated collinear order, which may well not be the real one, and another order would have others.", "The couplings are from the energies of collinear orders, with the relaxed crystal held. 23 runs were made, in cells of up to 44 atoms. The k-meshes have 24 to 50 points. The order's distortion, which is averaged out of the structure, is left out of these runs too. It lowers the calculated order, so the model can understate that order's stability and its ordering temperature.", "The model leaves out anisotropy, which can hold a collinear order against a small gain.", "The Curie–Weiss temperature is much rougher than an ordering temperature, and can have the wrong sign where couplings compete.", "A coupling's neighbours are the number of such pairs that an atom of its first site has, on average.", "With the same couplings, quantum spins S would have mean-field and Curie–Weiss temperatures (S + 1)/S times as large as these classical ones.", "With a U the couplings and magnons may still be too strong. Classical spins order too low, which can hide that in the temperature.", "The remaining notes are on the crystal's structure and ground state.", "In our tests on oxides, the gap in r²SCAN with a U missed measured ones by 0.5 eV on average, and was about as often too wide as too narrow.", "r²SCAN+U can choose the wrong magnetic order, or give one to a crystal that really has none."], "caution": "Some of these results are doubtful; see the notes after them.", "structure": {"cell": {"a": 7.416, "c": 14.065}, "sites": [["Zn", "6c", 0, 0, 0.1285], ["Co", "18f", 0.0469, 0.242, 0.664], ["O", "6c", 0, 0, 0.2673], ["O", "18f", 0.0493, 0.2398, 0.4009], ["O", "18f", 0.0554, 0.2615, 0.9288]], "relaxed_in": "r²SCAN+U (U = 2.3 eV on Co)", "starting_structure": "a guess, made by putting other elements into another crystal's structure, and relaxing or resizing it with learned potentials"}, "values": {"neel_temperature_K": null, "mean_field_temperature_K": null, "curie_weiss_temperature_K": -65, "model_keeps_the_order": false, "magnon_bandwidth_meV": null, "mean_spins_with_what_they_induce_μB": {"Co": 1.0}, "chief_couplings": [{"pair": "Co–Co", "distance_Å": 2.78, "neighbours": 1, "spins": "opposed", "J_meV": -4.2}, {"pair": "Co–Co", "distance_Å": 2.78, "neighbours": 2, "spins": "33% opposed", "J_meV": -2.26}, {"pair": "Co–Co", "distance_Å": 2.85, "neighbours": 2, "spins": "67% opposed", "J_meV": -2.62}, {"pair": "Co–Co", "distance_Å": 4.82, "neighbours": 2, "spins": "67% opposed", "J_meV": -1.59}, {"pair": "Co–Co", "distance_Å": 4.94, "neighbours": 2, "spins": "67% opposed", "J_meV": 0.11}, {"pair": "Co–Co", "distance_Å": 5.03, "neighbours": 1, "spins": "opposed", "J_meV": 0.15}, {"pair": "Co–Co", "distance_Å": 5.57, "neighbours": 1, "spins": "opposed", "J_meV": -0.13}, {"pair": "Co–Co", "distance_Å": 5.64, "neighbours": 2, "spins": "33% opposed", "J_meV": 0.18}, {"pair": "Co–Co", "distance_Å": 5.67, "neighbours": 1, "spins": "opposed", "J_meV": -0.08}, {"pair": "Co–Co", "distance_Å": 5.74, "neighbours": 2, "spins": "33% opposed", "J_meV": -0.04}]}, "ground_state": {"method": "r²SCAN+U", "program": "dft", "energy_above_hull_meV_per_atom": 168, "magnetic_order": "antiferromagnetic"}, "notes_on_the_results": {"notes": ["They are fitted to E = −Σ J e·e over pairs of unit vectors, so a positive J favours parallel spins. There are 16 couplings, out to 6.3 Å, which take in those of longer bonds. Of the couplings, 6 are too small to tell from none, and taken as none. The fit misses the energies by 0.03 meV per spin, where those energies span 12 meV per spin. One of the orders lies 0.37 meV per spin below the calculated order.", "All of one atom's couplings add up to: Co +5.57 meV. In such a sum each counts as positive where it favours this order. In the model, parallel spins lie 11 meV per spin above this order, with the structure held.", "Cooled in UppASD, the model ends in a spiral or canted state, 1.3 meV per spin below this order. That gain is 31.1% of the cooled state's energy. In that state the Co–Co pairs at 2.78 Å that are parallel in this order have a mean cosine of −0.48, and the Co–Co pairs at 2.78 Å that are opposed in this order have a mean cosine of −0.55.", "In a classical Monte Carlo (UppASD) the cooled state orders at 8.0 K, against 31 K in mean field. Since that state isn't the collinear order that was calculated, neither of its temperatures is given as a value.", "The remaining notes are on the crystal's structure and ground state.", "In its magnetic order, a distortion strains the crystal by up to 0.3% and shifts atoms by up to 0.02 Å, which is averaged out in the structure that is given."]}, "run_times": {"this_property": ["r²SCAN+U single point, 21 runs (spin-polarised): from 20 s (22 atoms, 50 k-points) to 44 s (44 atoms, 24 k-points) on 16 vCPUs (AMD EPYC), summing to 10 min.", "r²SCAN+U single point, 2 runs (22 atoms, 50 k-points, spin-polarised): 40 to 73 s each on 4 vCPUs (AMD EPYC).", "UppASD, classical Heisenberg Monte Carlo temperature scan with the model's ground state (6 spins and 48 couplings per cell, supercells of some thousands of spins): 45 s on 16 vCPUs (AMD EPYC).", "Together these used 3.0 vCPU-hours."]}}